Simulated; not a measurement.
{"formula": "TiIr5Al4", "space_group": "P4/mmm", "property": "electric field gradients and quadrupole couplings", "method": {"name": "r²SCAN", "program": "dft", "known_error": "These runs use's own PAW data, which differ from the ground state's."}, "notes": ["The gradients are for atoms at rest. Vzz is the tensor's principal value of largest size. A coupling is the size of eQVzz/h, for the isotope's tabulated quadrupole moment Q (Stone, IAEA, INDC(NDS)-0833, 2021). A site's number counts its element's sites in the structure's order.", "Spin–orbit coupling is left out, which can move the gradients at and beside Ir. In our tests it moved some heavy elements' by next to nothing, and Bi's in Bi₂Se₃ by over half."], "caution": "Some of these results are doubtful; see the notes after them.", "values": {"sites": {"Ti": {"Vzz_1e21_V_per_m2": -0.59, "asymmetry": 0.0, "isotope": "49Ti", "quadrupole_coupling_size_MHz": 3.52, "highest_NQR_line_MHz": 0.755}, "Ir1": {"Vzz_1e21_V_per_m2": 6.17, "asymmetry": 0.0, "Vzz_axis": "along c", "isotope": "191Ir", "quadrupole_coupling_size_MHz": 122, "highest_NQR_line_MHz": 60.8}, "Ir2": {"Vzz_1e21_V_per_m2": 4.39, "asymmetry": 0.0, "Vzz_axis": "along c", "isotope": "191Ir", "quadrupole_coupling_size_MHz": 86.5, "highest_NQR_line_MHz": 43.3}, "Ir3": {"Vzz_1e21_V_per_m2": 5.86, "asymmetry": 0.0, "Vzz_axis": "along c", "isotope": "191Ir", "quadrupole_coupling_size_MHz": 116, "highest_NQR_line_MHz": 57.8}, "Al1": {"Vzz_1e21_V_per_m2": -0.29, "asymmetry": 0.0, "isotope": "27Al", "quadrupole_coupling_size_MHz": 1.03, "highest_NQR_line_MHz": 0.309}, "Al2": {"Vzz_1e21_V_per_m2": 0.01}}}, "structure": {"cell": {"a": 2.946, "c": 15.819}, "sites": [["Ti", "1a", 0, 0, 0], ["Ir", "1d", 0.5, 0.5, 0.5], ["Ir", "2h", 0.5, 0.5, 0.1123], ["Ir", "2h", 0.5, 0.5, 0.3086], ["Al", "2g", 0, 0, 0.2084], ["Al", "2g", 0, 0, 0.4033]], "relaxed_in": "r²SCAN", "starting_structure": "a calculated one from the Open Quantum Materials Database"}, "ground_state": {"method": "r²SCAN", "program": "dft", "energy_above_hull_meV_per_atom": 15, "magnetic_order": "none"}, "notes_on_the_results": {"notes": ["By Löwdin's projections in the DFT code, Ir1's d orbitals hold 8.19 electrons, and dxy + dx²−y² − (dxz + dyz)/2 − dz² is 0.00, with z along the axis of Vzz; Ir2's d orbitals hold 8.10 electrons, and dxy + dx²−y² − (dxz + dyz)/2 − dz² is −0.10, with z along the axis of Vzz; Ir3's d orbitals hold 8.20 electrons, and dxy + dx²−y² − (dxz + dyz)/2 − dz² is −0.03, with z along the axis of Vzz. These counts move charge from anions to cations, so they compare only between sites with like neighbours, and to about 0.03 electron. A positive imbalance makes Vzz more positive, but uneven p orbitals, which aren't counted, often outweigh it.", "The gradient at Ir1, Ir2 and Ir3 is less sure than the known error says.", "At Ti, Al1 and Al2, a coarser mesh of k-points may change the gradient by up to a quarter, or by 0.04 × 10²¹ V/m² where it is small.", "At Al2 the asymmetry comes out as 0.00, and 27Al's coupling and highest NQR line as 0.044 and 0.013 MHz. Only Vzz is given as a value, and it shows only that the gradient is near zero, since in a metal so small a one may be mostly the k-mesh's noise."]}, "run_times": {"this_property": ["r²SCAN single point with electric field gradients (10 atoms, 2,904 k-points): 89 s on 4 vCPUs (Intel Xeon).", "r²SCAN single point with electric field gradients on a coarser k-mesh as a check (10 atoms, 1,350 k-points): 37 s on 4 vCPUs (Intel Xeon).", "r²SCAN single point (10 atoms, 676 k-points): 14 s on 4 vCPUs (AMD EPYC).", "Together these used 9.3 vCPU-minutes."]}}